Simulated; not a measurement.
{"formula": "Zr3MnRh2", "space_group": "P4/mmm", "property": "relaxed structure and formation energy", "method": {"name": "r²SCAN", "program": "dft", "known_error": "On magnetic metals in our tests, it missed measured formation enthalpies by 0.08 eV per atom and volumes by 2% on average. Its competing phases and elements may have used any of our builds. Put on one zero, their energies agreed within 0.13 meV per atom in nine of ten, but about one magnetic run in fifty ended in another state."}, "notes": ["A learned potential took the relaxation's first steps, and DFT finished it. No distortion of lower symmetry was looked for, except any that an order of spins or orbitals brings, so the crystal may be unstable against one.", "The hull is built from a list of measured and predicted phases of these elements, in the same method. Most of those were relaxed by a learned potential and then loosely by DFT, which in a few left the potential's cell as it was.", "In our tests the cohesive energies of 22 transition metals missed by 0.4 eV per atom on average, and a compound carries its elements' errors in proportion.", "The states at the Fermi level are averaged over about 0.1 eV.", "A label such as Zr1 counts that element's sites, in the structure's order.", "The formation energy is relative to ω-Zr (lower in r²SCAN than its usual form), antiferromagnetic δ-Mn (lower in r²SCAN than its usual form) and fcc Rh.", "Our list of phases has no other structure of this formula, so none was compared.", "r²SCAN can give a metal moments that are too large, or that the real one lacks, and can choose the wrong order."], "values": {"formation_energy_eV_per_atom": -0.566, "energy_above_hull_meV_per_atom": 59, "cohesive_energy_eV_per_atom": 5.76, "band_gap_eV": 0.0, "states_at_fermi_level_per_eV_per_atom": 0.72, "unenhanced_sommerfeld_coefficient_mJ_per_K2_per_mol_of_atoms": 1.69, "density_g_per_cm3": 8.22, "volume_Å3_per_atom": 18.0, "magnetic_order": "antiferromagnetic", "kind_of_order_is_decided_in_this_method": true, "net_moment_μB_per_formula_unit": 0.0, "dimensions_of_bonding": 3, "is_polar": false, "nearest_neighbours_Å": {"Zr–Rh": 2.8, "Zr–Mn": 2.9}, "neighbours": {"Zr1": "8 Rh at 2.80 Å and 6 Zr (4 at 3.27 and 2 at 3.30 Å)", "Zr2": "4 Rh at 2.88 Å, 4 Mn at 2.90 Å and 6 Zr (4 at 3.27, 1 at 3.30 and 1 at 3.50 Å)", "Mn": "8 Zr at 2.90 Å and 4 Mn at 3.27 Å", "Rh": "8 Zr (4 at 2.80 and 4 at 2.88 Å) and 5 Rh (1 at 3.16 and 4 at 3.27 Å)"}, "shortest_distances_of_other_pairs_Å": {"Mn–Rh": 3.47}, "lowest_mixture_of_other_formulas": [{"formula": "ZrRh", "space_group": "Pnma", "share_of_atoms": 0.542, "formation_energy_eV_per_atom": -0.871, "structure_is_from": "the Materials Project"}, {"formula": "ZrMn2", "space_group": "P6_3/mmc", "share_of_atoms": 0.25, "formation_energy_eV_per_atom": -0.171, "structure_is_from": "the Materials Project"}, {"formula": "Zr7Rh3", "space_group": "P6_3mc", "share_of_atoms": 0.208, "formation_energy_eV_per_atom": -0.532, "structure_is_from": "Alexandria"}], "energy_above_that_mixture_meV_per_atom": 59}, "structure": {"cell": {"a": 3.269, "c": 10.107}, "sites": [["Zr", "1a", 0, 0, 0], ["Zr", "2g", 0, 0, 0.3269], ["Mn", "1d", 0.5, 0.5, 0.5], ["Rh", "2h", 0.5, 0.5, 0.1566]], "relaxed_in": "r²SCAN", "before_relaxation": {"source": "a calculated one from the Alexandria database", "space_group": "P4/mmm", "cell": {"a": 3.278, "c": 9.707}, "sites": [["Zr", "1a", 0, 0, 0], ["Zr", "2g", 0, 0, 0.3416], ["Mn", "1d", 0.5, 0.5, 0.5], ["Rh", "2h", 0.5, 0.5, 0.1653]]}}, "run_times": {"relaxation_and_ground_state": ["The learned potential PET-OMat, first guess at the structure, which DFT may not use (6 atoms): 8 s on 4 vCPUs (AMD EPYC).", "r²SCAN single point, 2 runs (6 atoms, spin-polarised): 15 s (100 k-points) and 25 s (288 k-points, light settings) on 4 vCPUs (AMD EPYC).", "r²SCAN relaxation, 6 runs (spin-polarised): from 8 s (6 atoms, 384 k-points, 8 steps) to 22 s (12 atoms, 484 k-points, 4 steps) on 16 vCPUs (AMD EPYC), summing to 84 s.", "r²SCAN single point, 9 runs (spin-polarised): from 10 s (6 atoms, 288 k-points, light settings) to 38 s (12 atoms, 144 k-points, light settings) on 4 vCPUs (AMD EPYC), summing to 3.4 min.", "r²SCAN single point, 3 runs (spin-polarised): from 15 s (24 atoms, 121 k-points, light settings) to 19 s (12 atoms, 484 k-points) on 16 vCPUs (AMD EPYC), summing to 53 s.", "r²SCAN single point with band energies (12 atoms, 484 k-points, bands at 126 k-points, spin-polarised): 30 s on 16 vCPUs (AMD EPYC).", "Together these used 61 vCPU-minutes."]}}